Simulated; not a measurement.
{"formula": "Pd4Cu3Sn", "space_group": "P4/mmm", "property": "relaxed structure and formation energy", "method": {"name": "r²SCAN", "program": "dft", "known_error": "On alloys and other crystals with few anions or none in our tests, it missed measured formation enthalpies by 0.05 eV per atom and volumes by 1.5% on average. Its competing phases and elements may have used any of our builds. Put on one zero, their energies agreed within 0.13 meV per atom in nine of ten, but about one magnetic run in fifty ended in another state."}, "notes": ["A learned potential took the relaxation's first steps, and DFT finished it. No distortion of lower symmetry was looked for, except any that an order of spins or orbitals brings, so the crystal may be unstable against one.", "The values with spin–orbit coupling rest on a further run, with no atom moved. All the others leave it out.", "The hull is built from a list of measured and predicted phases of these elements, in the same method. Most of those were relaxed by a learned potential and then loosely by DFT, which in a few left the potential's cell as it was.", "In our tests the cohesive energies of 22 transition metals missed by 0.4 eV per atom on average, and a compound carries its elements' errors in proportion.", "The states at the Fermi level are averaged over about 0.1 eV.", "A label such as Cu1 counts that element's sites, in the structure's order.", "The formation energy is relative to fcc Pd (ferromagnetic in r²SCAN, unlike the real metal; the moments lower that metal by about 10 meV per Pd atom), fcc Cu and grey Sn.", "r²SCAN puts grey tin, the reference for Sn, about 0.1 eV per atom too far below white tin, the metal (against the real difference in Mehl et al., arXiv:2010.07168). So a metal's formation energy can be about 0.1 eV too high for each Sn atom, as our fit to measured intermetallics also finds, with a wide scatter. That changes its energy above the hull only where elemental Sn is a competing phase."], "structure": {"cell": {"a": 4.404, "c": 5.882}, "sites": [["Pd", "4i", 0, 0.5, 0.242], ["Cu", "1a", 0, 0, 0], ["Cu", "1b", 0, 0, 0.5], ["Cu", "1c", 0.5, 0.5, 0], ["Sn", "1d", 0.5, 0.5, 0.5]], "relaxed_in": "r²SCAN", "before_relaxation": {"source": "a calculated one from the Alexandria database", "space_group": "Pmma", "cell": {"a": 8.952, "b": 5.882, "c": 4.494}, "sites": [["Pd", "4g", 0, 0.2432, 0], ["Pd", "4k", 0.25, 0.2426, 0.4491], ["Cu", "2c", 0, 0, 0.5], ["Cu", "2e", 0.25, 0, 0.9463], ["Cu", "2f", 0.25, 0.5, 0.9546], ["Sn", "2d", 0, 0.5, 0.5]]}}, "values": {"formation_energy_eV_per_atom": -0.286, "energy_above_hull_meV_per_atom": 15, "cohesive_energy_eV_per_atom": 4.2, "band_gap_eV": 0.0, "states_at_fermi_level_per_eV_per_atom": 0.28, "unenhanced_sommerfeld_coefficient_mJ_per_K2_per_mol_of_atoms": 0.65, "density_g_per_cm3": 10.7, "volume_Å3_per_atom": 14.26, "magnetic_order": "none", "formation_energy_with_spin_orbit_eV_per_atom": -0.283, "band_gap_with_spin_orbit_eV": 0.0, "states_at_fermi_level_with_spin_orbit_per_eV_per_atom": 0.28, "dimensions_of_bonding": 3, "is_polar": false, "nearest_neighbours_Å": {"Pd–Cu": 2.62, "Pd–Sn": 2.67}, "neighbours": {"Pd": "6 Cu (4 at 2.62 and 2 at 2.67 Å), 2 Sn at 2.67 Å and 6 Pd (1 at 2.85, 1 at 3.04 and 4 at 3.11 Å)", "Cu1": "8 Pd at 2.62 Å and 2 Cu at 2.94 Å", "Cu2": "8 Pd at 2.67 Å, 2 Cu at 2.94 Å and 4 Sn at 3.11 Å", "Cu3": "8 Pd at 2.62 Å and 2 Sn at 2.94 Å", "Sn": "8 Pd at 2.67 Å and 6 Cu (2 at 2.94 and 4 at 3.11 Å)"}, "lowest_mixture_of_other_formulas": [{"formula": "Pd3Sn", "space_group": "Pm-3m", "share_of_atoms": 0.5, "formation_energy_eV_per_atom": -0.5, "structure_is_from": "the Materials Project"}, {"formula": "PdCu3", "space_group": "P4/mmm", "share_of_atoms": 0.5, "formation_energy_eV_per_atom": -0.102, "structure_is_from": "the Materials Project"}], "energy_above_that_mixture_meV_per_atom": 15}, "notes_on_the_results": {"notes": ["The crystal's relaxation began in space group Pmma with 16 atoms in the primitive cell, and ended within 0.03 Å of the higher symmetry of space group P4/mmm.", "No other structure of this formula was found to lie lower.", "No lower state came from starting with parallel spins."]}, "run_times": {"relaxation_and_ground_state": ["The learned potential PET-MAD, first guess at the structure, which DFT may not use (16 atoms): 11 s on 4 vCPUs (Intel Xeon).", "r²SCAN single point, 7 runs: from 7 s (8 atoms, 72 k-points, spin-polarised) to 26 s (16 atoms, 140 k-points, light settings) on 4 vCPUs, summing to 95 s.", "r²SCAN single point, 2 runs (16 atoms, 140 k-points, spin-polarised, light settings): 13 to 18 s each on 16 vCPUs (Intel Xeon).", "r²SCAN relaxation, 3 runs (16 atoms): from 15 s (180 k-points, 2 steps) to 30 s (180 k-points, 8 steps) on 16 vCPUs (Intel Xeon), summing to 64 s.", "r²SCAN relaxation (8 atoms, 360 k-points, 2 steps): 9 s on 4 vCPUs (AMD EPYC).", "r²SCAN single point with band energies (8 atoms, 392 k-points, bands at 193 k-points): 17 s on 4 vCPUs (AMD EPYC).", "r²SCAN single point with density of states (8 atoms, 245 k-points, 1,960-point k-mesh for the density of states): 9 s on 4 vCPUs (AMD EPYC).", "r²SCAN+SOC single point with density of states (8 atoms, 245 k-points, 1,960-point k-mesh for the density of states): 16 s on 16 vCPUs (AMD EPYC).", "Together these used 39 vCPU-minutes."]}}